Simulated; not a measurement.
{"formula": "Gd2Cl5", "space_group": "P2_1/m", "property": "Mössbauer parameters", "of": {"nucleus": "155Gd"}, "method": {"name": "r²SCAN+rVV10", "program": "dft", "known_error": "In our tests its isomer shifts missed 17 measured ones by 0.02 mm/s on average, of a range of 0.7."}, "notes": ["The parameters are for atoms at rest. Velocities are for the γ ray of 86.5 keV. The coupling is eQVzz, for the ground level's tabulated quadrupole moment Q of +1270 mb (Stone, IAEA, INDC(NDS)-0833, 2021). A site's number counts its element's sites in the structure's order.", "The isomer shift is against a source in SmPd₃, from the density at the nucleus by a straight line that is fitted to the measured shifts of 17 sites. Thirteen of those sites are in closely related silicides, and none is in an oxide. In our tests on three metals, Vzz was 0.4 to 1.6 times the measured one.", "Spin–orbit coupling is left out, which can move the gradients at and beside Gd. In our tests it moved some heavy elements' by next to nothing, and Bi's in Bi₂Se₃ by over half.", "The gradients are those of the magnetic state, whose order, uneven filling of the orbitals or slight distortion can give a site a gradient or an asymmetry that the structure's symmetry forbids.", "The remaining notes are on the crystal's structure and ground state.", "r²SCAN+rVV10 can choose the wrong magnetic order, or give one to a crystal that really has none."], "caution": "The crystal's structure or ground state is in some doubt; see the notes after the results.", "values": {"sites": {"Gd1": {"isomer_shift_mm_per_s": 0.65, "quadrupole_coupling_mm_per_s": 4.12, "Vzz_1e21_V_per_m2": 9.37, "asymmetry": 0.39, "Vzz_axis": "at 76° to its shortest bond (to Cl)"}, "Gd2": {"isomer_shift_mm_per_s": 0.64, "quadrupole_coupling_mm_per_s": 1.19, "Vzz_1e21_V_per_m2": 2.7, "asymmetry": 0.39, "Vzz_axis": "towards a neighbouring Cl"}}, "mean_isomer_shift_mm_per_s": 0.64}, "structure": {"cell": {"a": 7.209, "b": 3.895, "c": 12.314, "beta": 88.71}, "sites": [["Gd", "2e", 0.0744, 0.25, 0.1617], ["Gd", "2e", 0.5749, 0.25, 0.6597], ["Cl", "2e", 0.1459, 0.25, 0.9299], ["Cl", "2e", 0.3116, 0.25, 0.4883], ["Cl", "2e", 0.6677, 0.25, 0.2716], ["Cl", "2e", 0.6539, 0.25, 0.8801], ["Cl", "2e", 0.9554, 0.25, 0.6779]], "relaxed_in": "r²SCAN+rVV10", "starting_structure": "a calculated one, made by putting other elements into a structure from the Materials Project or the Crystallography Open Database and relaxing it with the learned potential PET-OMat"}, "ground_state": {"method": "r²SCAN+rVV10", "program": "dft", "energy_above_hull_meV_per_atom": 0, "magnetic_order": "ferromagnetic", "kind_of_order_is_decided_in_this_method": false}, "notes_on_the_results": {"notes": ["No hyperfine field is given, since in our tests at Eu and Gd its contact part was 3 to 8 times the whole measured field.", "The remaining notes are on the crystal's structure and ground state.", "The crystal's strongest bonds, judged by their lengths, formed layers before its relaxation, and now form a three-dimensional network.", "The magnetic order is undecided, since the lowest states are too close to rank with confidence.", "At its size, the gap in r²SCAN+rVV10 is typically 20 to 40% too narrow, by our tests, and can be under half the real one."]}, "run_times": {"this_property": ["r²SCAN+rVV10 single point with electric field gradients (14 atoms, 120 k-points, spin-polarised): 46 s on 16 vCPUs (AMD EPYC)."]}}